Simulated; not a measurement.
{"formula": "Ti2VPdN", "space_group": "P4/mmm", "property": "electric field gradients and quadrupole couplings", "method": {"name": "r²SCAN", "program": "dft", "known_error": "In our tests on 74 crystals, none a known magnet or with a U, 83 quadrupole couplings lay typically 10% from the measured ones, but small ones can be far off, and in four salts with nearly degenerate d orbitals Fe's Mössbauer splittings were mostly 1.6 to 3 times too large."}, "notes": ["The gradients are for atoms at rest. Vzz is the tensor's principal value of largest size. A coupling is the size of eQVzz/h, for the isotope's tabulated quadrupole moment Q (Stone, IAEA, INDC(NDS)-0833, 2021).", "The gradients are those of the magnetic state, whose order, uneven filling of the orbitals or slight distortion can give a site a gradient or an asymmetry that the structure's symmetry forbids. Where it makes a site's atoms differ, the largest is given. An NQR line leaves out the hyperfine field of that order, which would split it.", "The remaining notes are on the crystal's structure and ground state.", "r²SCAN can give a metal moments that are too large, or that the real one lacks, and can choose the wrong order."], "caution": "Some of these results are doubtful; see the notes after them.", "values": {"sites": {"Ti": {"Vzz_1e21_V_per_m2": -7.43, "asymmetry": 0.11, "isotope": "49Ti", "quadrupole_coupling_size_MHz": 44.3, "highest_NQR_line_MHz": 9.49}, "V": {"Vzz_1e21_V_per_m2": -8.58, "asymmetry": 0.0, "Vzz_axis": "along c (towards a neighbouring N)", "isotope": "51V", "quadrupole_coupling_size_MHz": 10.8, "highest_NQR_line_MHz": 2.31}, "Pd": {"Vzz_1e21_V_per_m2": null}, "N": {"Vzz_1e21_V_per_m2": -0.89, "asymmetry": 0.0, "isotope": "14N", "quadrupole_coupling_size_MHz": 0.442, "highest_NQR_line_MHz": 0.331}}}, "structure": {"cell": {"a": 4.127, "c": 3.897}, "sites": [["Ti", "2e", 0, 0.5, 0.5], ["V", "1a", 0, 0, 0], ["Pd", "1c", 0.5, 0.5, 0], ["N", "1b", 0, 0, 0.5]], "relaxed_in": "r²SCAN", "starting_structure": "a calculated one from the Alexandria database"}, "ground_state": {"method": "r²SCAN", "program": "dft", "energy_above_hull_meV_per_atom": 17, "magnetic_order": "antiferromagnetic"}, "notes_on_the_results": {"notes": ["In 10²¹ V/m², Vzz comes out as +4.55 (asymmetry 0.00) at Pd. That isn't given as a value, since it's what is left of large parts that cancel, on which our codes have disagreed.", "By Löwdin's projections, V's d orbitals hold 3.85 electrons, and dxy + dx²−y² − (dxz + dyz)/2 − dz² is +0.11, with z along the axis of Vzz. These counts move charge from anions to cations, so they compare only between sites with like neighbours, and to about 0.03 electron. A positive imbalance makes Vzz more positive, but uneven p orbitals, which aren't counted, often outweigh it.", "At Ti and N, a coarser mesh of k-points may change the gradient by up to a quarter, or by 0.04 × 10²¹ V/m² where it is small."]}, "run_times": {"this_property": ["r²SCAN single point with electric field gradients, 2 runs (10 atoms, spin-polarised): 22 s (1,352 k-points) and 29 s (3,072 k-points) on 16 vCPUs (AMD EPYC).", "r²SCAN single point (10 atoms, 648 k-points, spin-polarised): 36 s on 4 vCPUs (AMD EPYC).", "Together these used 16 vCPU-minutes."]}}